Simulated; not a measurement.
{"step": "AlH3(N(CH3)3)* → AlH2(N(CH3)3)* + H*", "covered_by": "PF3*, 3 in the cell, or 3.2 a nm²", "face": "NiAl(110)", "about": "Part of a network of reactions for the thermal atomic layer deposition of NiAl on itself. The slab was cut from the crystal at rev-vdW-DF2's lattice (a = 2.881 Å), and is 6.2 Å thick, with its lowest 50% of atoms held and Al and Ni outermost. In rev-vdW-DF2 it had the lowest surface energy of 8 endings of 5 low-index faces that aren't polar, each in its smallest cell, at chemical potentials midway between those of the film's equilibria with its two neighbouring solids. In rev-vdW-DF2's tests of this slab with Cl, CO and an adatom, a finer k-mesh than the energies' moved an energy of adsorption by up to 0.02 eV (1.2%), a wider cell (where the site was the same) by 0.01 eV (1.1%), and more held layers by 0.04 eV (2.9%), where the percentages are of those energies' mean size.", "method": "Plane-wave PAW DFT in our DFT code. rev-vdW-DF2 made the structures and vibrations, from starts that learned potentials proposed, and r²SCAN+rVV10, optB88-vdW and RPBE are single points on those structures. optB88-vdW is close kin to rev-vdW-DF2, so their agreement shows little. RPBE has no dispersion, so it binds large fragments too weakly, to the slab and to each other. A star marks what is adsorbed. Energies are electronic, with no zero-point energy unless they say so. PET-MAD ran with D3 dispersion. The slab is Al32Ni32, with its lowest 32 atoms held, in a cell of 0.94 nm² by 25 Å, with a dipole correction. Its k-mesh is 2×2 shifted for structures and 3×3 for energies, which are extrapolated from a Gaussian smearing of 0.2 eV. Each energy had a search for lower electronic states. rev-vdW-DF2's also tested for a magnet, and the other methods have spin only where it found one. In a bond or a structure the slab's atoms are marked (s) and the layer's (l), and z is from the slab's highest atom under the layer alone. Atoms count as bonded within 1.22 times the sum of their covalent radii plus 0.1 Å, and hollows of different stacking aren't told apart. Wavenumbers are with the slab held still, so by the reduced mass the stretch of a bond to one of its atoms is too low, by up to about half where that atom is much the lighter. The layer is held still too, so the stretch of a heavy atom's bond to one of its light atoms can be several times too low. The layer's copies are spectators, and whatever the equation names is added to them. Every structure has that same count, which stay whole on the slab but are arranged anew, and its energy is taken against the layer alone, as its own search arranged it, which needn't be the lowest way. What is added can squeeze the spectators into the rest of a small cell, which can cost more than on a wide face at this coverage. Only a metal atom that is added, bare or in a complex, may bond to spectators, and not if one of its ligands is their like. Any other bond to one counts as another species, and so as another step. Whether such a layer would form, or last at a process's temperature, isn't tested here. Each reactant and product is at its lowest found, in a cell of its own with the whole layer. But AlH3(N(CH3)3)* was sought by landing the free molecule, so a lower form may lie behind a barrier. A path may pass through such a form, and the values still count from the given one.", "the_layer_alone_in_rev-vdW-DF2": {"copies_by_their_bonds": {"P to 1 Ni": 3}}, "search": "The learned potential PET-MAD began 18 scans and 40 guesses with the bonds half made, tried tops in 64 further arrangements of the spectators, and refined the lowest. DFT tried 3 of its lowest paths, and a lower one may exist. Moves between sites, of the spectators too, are taken to be faster than the step.", "known_errors": ["Against 15 barriers of small molecules on Ru, Rh, Ir and NiAl, derived from measurements (three are those of functionals that match molecular beams, one of them RPBE), the mean absolute error was 0.41 eV (46% of the mean size) in rev-vdW-DF2, 0.50 (55%) in r²SCAN+rVV10, 0.35 (39%) in optB88-vdW and 0.16 (18%) in RPBE. On average rev-vdW-DF2 put the 7 from the gas 0.56 eV (77%) too low, the 5 splittings on the surface 0.29 eV (31%) too low and the 3 recombinations 0.28 eV (22%) too high. In rev-vdW-DF2, 29 differences between them of over 0.2 eV (0.87 on average) were 58% off, and 86% had the right sign. So rev-vdW-DF2 missed our pass mark (0.2 eV and 25%, with differences under 50% off and 85% right in sign). RPBE met it. Trends between faces are barely tested. No measured case had a halogen, a precursor or a large ligand, or was on Mo or a silicide.", "In all 26 whole reactions that were checked against tabulated enthalpies (of metal halides, carbonyls and RuO₄), all four methods put the way from the gaseous precursor to the film too far uphill, by a mean 1.6 to 1.9 eV a molecule (47% to 57% of the mean size). Their spread doesn't show this error, and how it's shared among the steps is unknown.", "That check is of clean faces. Among spectators only two values were checked, water's binding among O on Ru and CO's barrier to burning among O on Rh (with 0.44 of a layer, against the measured 0.5), and the mean absolute error was 0.18 eV (20% of the mean size) in rev-vdW-DF2, 0.33 (37%) in r²SCAN+rVV10, 0.18 (21%) in optB88-vdW and 0.27 (30%) in RPBE. These are too few for a pass.", "A lower arrangement may exist. A fragment that is no step's reactant has seldom had such a start.", "Of 161 random states and tops on covered faces, a search twice as long from another seed found one lower by over 0.1 eV for 29 (18%), by 1.12 eV at most, and only a higher one for 25. It found one for 1 of the 2 that had none.", "In 14 random cases with no spin in the narrower cells, VASP's r²SCAN+rVV10 gave the saddles' heights over their two ends within 0.008 eV of this program's on average (1.0% of their mean size), and 0.04 eV at worst."], "outcome": "The top is a saddle that was converged on DFT's forces, with a negative curvature along its mode. DFT relaxations from its two sides gave the structures before and after it. Those could stop at 0.05 eV/Å, so either may be a shelf and no true minimum.", "top_above_the_reactants_eV": {"covered": {"rev-vdW-DF2": 0.01, "r²SCAN+rVV10": 0.01, "optB88-vdW": 0.03, "RPBE": 0.04, "range": "0.03 eV, of values near zero (0.02 eV without RPBE)"}, "clean": {"rev-vdW-DF2": 0.1, "r²SCAN+rVV10": 0.09, "optB88-vdW": 0.12, "RPBE": 0.1}}, "top_above_the_free_molecule_eV": {"covered": {"rev-vdW-DF2": -2.06, "r²SCAN+rVV10": -2.45, "optB88-vdW": -2.03, "RPBE": -0.66, "range": "1.79 eV, 99% of their mean size (0.42 eV without RPBE)", "signs": "agree"}, "clean": {"rev-vdW-DF2": -1.85, "r²SCAN+rVV10": -2.26, "optB88-vdW": -1.71, "RPBE": -0.95}}, "rise_of_the_top_from_the_clean_face_eV": {"rev-vdW-DF2": -0.21, "r²SCAN+rVV10": -0.2, "optB88-vdW": -0.31, "RPBE": 0.29, "range": "0.60 eV, 238% of their mean size (0.11 eV without RPBE)", "signs": "differ, but only by RPBE's"}, "entrance": "PET-MAD pressed the molecule through the layer onto the slab and lifted it off in several ways, and DFT relaxed only the highest point of the lowest one or two, with the height of its centre held and springs that keep its bonds from stretching far, which can raise it. A point whose layer then moved by over 0.8 Å is passed over, so the easiest way in may be lower. It lay 3.7 Å from the slab, and at -0.47 eV against the free molecule in rev-vdW-DF2. So no clear barrier over the gas was seen, but the potential may hide one further in. The layer moved by up to 0.7 Å in that relaxation, so a point further in may lie higher.", "rates": {"about": "By transition-state theory, at kT/h over the highest in free energy of the top and the two sides, with no tunnelling, diffusion or count of equivalent paths. Where two fragments meet, a constant is per site, and is to be multiplied by both coverages. The adsorbate's atoms vibrate harmonically on a rigid slab, with imaginary modes and those under 50 cm⁻¹ raised to that, which understates the entropy of what is loosely bound. They leave out the layer's own vibrations and the entropy of its arrangements. The products apart have no energy here, so no rise to them is counted.", "°C": [200, 300, 400], "forward": {"rev-vdW-DF2_zero_point_change_to_the_top_eV": -0.04, "rev-vdW-DF2_prefactor_over_the_top_at_300_°C_per_s": "5.9e+12", "log10_rate_constant_per_s": {"rev-vdW-DF2": [13.0, 13.0, 13.0], "r²SCAN+rVV10": [13.0, 13.0, 13.0], "optB88-vdW": [12.8, 12.9, 12.9], "RPBE": [12.7, 12.8, 12.8], "range": [0.3, 0.2, 0.2], "range_without_RPBE": [0.2, 0.1, 0.1]}}, "from_the_gas": {"about": "Of an ideal gas that is trapped at every collision, and then either leaves or takes this step, on 15 sites a nm². It assumes a free way to where the path begins, which may be a ready hole in the layer, so the real chance may be orders of magnitude lower.", "collisions_per_site_and_s_at_10_Pa": [8600.0, 7800.0, 7200.0], "log10_chance_per_collision_if_the_way_in_is_free": {"rev-vdW-DF2": [0.0, 0.0, 0.0], "r²SCAN+rVV10": [0.0, 0.0, 0.0], "optB88-vdW": [0.0, 0.0, 0.0], "RPBE": [0.0, -0.3, -0.7], "range": [0.0, 0.3, 0.7], "range_without_RPBE": [0.0, 0.0, 0.0]}}}, "in_rev-vdW-DF2": {"apart": {"AlH3(N(CH3)3)*": "Al to 2 Al and 2 Ni; H to 1 Al; H to 1 Ni (×2)", "H*": "H to 1 Al and 2 Ni"}, "along_the_path": {"before": {"eV_against_the_top_on_the_structures_mesh": -0.02, "parting_Al1–H16_Å": 1.86, "bonded": "Al to 2 Al and 2 Ni; H to 1 Al; H to 1 Ni (×2)"}, "top": {"eV_against_the_top_on_the_structures_mesh": 0.0, "parting_Al1–H16_Å": 2.18, "bonded": "Al to 2 Al and 2 Ni; H to 1 Al; H to 1 Ni (×2)"}, "after": {"eV_against_the_top_on_the_structures_mesh": -0.15, "parting_Al1–H16_Å": 2.97, "bonded": "Al to 2 Al and 2 Ni; H to 1 Al; H to 1 Al and 2 Ni; H to 1 Ni"}}, "at_the_top": {"bonds_to_the_slab_Å": {"Al1–Ni(s)": [2.32, 2.4], "Al1–Al(s)": [2.62, 2.87], "H15–Al(s)": [1.8], "H16–Ni(s)": [1.54], "H17–Ni(s)": [1.59]}, "own_bonds_Å": {"Al1–N6": 2.01, "C2–N6": 1.49, "N6–C7": 1.49, "N6–C11": 1.49, "Al1–H15": 1.71, "Al1–H17": 1.77}, "bader_charge_e": 0.34, "bader_charges_e": {"Al1": 2.0, "C2": 0.27, "N6": -1.16, "C7": 0.27, "C11": 0.27}, "work_function_eV": {"the_layer_alone": 5.2, "with_it": 3.49}, "wavenumbers_cm-1": "214i 68 85 106 145 167 170 229 270 274 293 308 356 386 405 411 422 543 668 803 965 974 1036 1079 1086 1107 1175 1220 1224 1225 1396 1398 1429 1431 1434 1435 1439 1458 1459 1467 1498 1676 2940 2943 2950 3028 3032 3048 3066 3069 3104", "to_the_nearest_spectators_Å": ["H9–F(l) 2.33", "H15–P(l) 2.80", "H17–P(l) 3.10"], "structure_Å": "Al1 0.00 0.00 1.62; C2 -0.54 -0.75 4.33; H3 -0.35 -1.79 4.04; H4 -1.58 -0.50 4.09; H5 -0.37 -0.63 5.41; N6 0.38 0.15 3.58; C7 1.80 -0.20 3.90; H8 1.98 -0.05 4.97; H9 2.00 -1.24 3.63; H10 2.47 0.46 3.33; C11 0.14 1.56 4.00; H12 0.83 2.23 3.47; H13 -0.90 1.84 3.77; H14 0.32 1.65 5.09; H15 -1.42 0.95 1.66; H16 0.93 1.90 1.10; H17 -0.82 -1.56 1.49; Al(s) -1.66 1.02 -0.13; Al(s) 1.80 -1.36 -0.15; Ni(s) 1.04 1.04 -0.17; Ni(s) -0.75 -1.50 -0.10; F(l) 1.27 -3.35 2.95; P(l) -4.18 1.14 2.06; P(l) -2.61 -4.01 2.12"}}, "run_times": ["a search for a fragment's layers with the learned potential PET-MAD (96 atoms): 1,125 s on 16 vCPUs (AMD EPYC).", "anneals by molecular dynamics, and relaxations with a learned potential, and not DFT (76 atoms): 105 s on one shared H100.", "relaxations with a learned potential, and not DFT (76 atoms): 1 s on one shared H100.", "rev-vdW-DF2 relaxation of a slab in our DFT code, 5 runs (76 atoms): 41 to 134 s each on 16 vCPUs (AMD EPYC, Intel Xeon).", "rev-vdW-DF2 single point on a slab in our DFT code, with a search for lower electronic states, 4 runs (76 to 93 atoms): 14 to 599 s each on 16 vCPUs (AMD EPYC, Intel Xeon).", "a search for a fragment's poses with the learned potential PET-MAD (81 atoms): 918 s on 16 vCPUs (AMD EPYC).", "a search for a step's saddles with the learned potential PET-MAD, 2 runs (81 to 93 atoms): 377 to 1,360 s each on 16 vCPUs (AMD EPYC, Intel Xeon).", "a search for a fragment's poses among spectators with the learned potential PET-MAD (93 atoms): 1,016 s on 16 vCPUs (AMD EPYC).", "rev-vdW-DF2 search for a saddle and its ends in our DFT code, with the learned potential PET-MAD choosing the steps (93 atoms): 903 s on 16 vCPUs (Intel Xeon).", "r²SCAN+rVV10 single point on a slab in our DFT code, with a search for lower electronic states, 2 runs (76 to 93 atoms): 110 to 190 s each on 16 vCPUs (AMD EPYC, Intel Xeon).", "optB88-vdW single point on a slab in our DFT code, with a search for lower electronic states, 2 runs (76 to 93 atoms): 42 to 59 s each on 16 vCPUs (AMD EPYC).", "RPBE single point on a slab in our DFT code, with a search for lower electronic states, 2 runs (76 to 93 atoms): 26 to 38 s each on 16 vCPUs (AMD EPYC).", "rev-vdW-DF2 force constants of an adsorbate by finite differences in our DFT code, 3 runs (93 atoms): 279 to 484 s each on 16 vCPUs (AMD EPYC)."]}